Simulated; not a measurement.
{"formula": "AgPtTe4", "space_group": "C2/m", "property": "Bader charges", "method": {"name": "r²SCAN+rVV10, with Bader's analysis of the density", "program": "our DFT code", "known_error": "In our tests on over 100 crystals, our DFT code's and VASP's mean charges of an element differed by 0.01 e in the median, and by about 0.3 e at most, in perchlorates, where our DFT code's match a calculation with all the electrons."}, "notes": ["A Bader charge is not an oxidation state: in a salt it's usually smaller, and in an alloy it also counts how the atoms share the space.", "Our own script averages the atoms' charges, and gives any maximum of the density on a bond between two like atoms of a non-metal or metalloid to those atoms.", "Electrons between the atoms, as in an electride, count as an atom's unless the density has a maximum there.", "The values leave out spin–orbit coupling."], "values": {"mean_charges_e": {"Ag": 0.07, "Pt": -0.43, "Te": 0.09}, "mean_basin_volumes_Å3": {"Ag": 19.8, "Pt": 20.9, "Te": 28.3}}, "structure": {"cell": {"a": 12.618, "b": 4.063, "c": 7.256, "beta": 124.18}, "sites": [["Ag", "2a", 0, 0, 0], ["Pt", "2d", 0, 0.5, 0.5], ["Te", "4i", 0.1302, 0, 0.7875], ["Te", "4i", 0.3555, 0, 0.6672]], "relaxed_in": "r²SCAN+rVV10", "starting_structure": "a calculated one from the Alexandria database"}, "ground_state": {"method": "r²SCAN+rVV10", "program": "our DFT code", "energy_above_hull_meV_per_atom": 30, "magnetic_order": "none"}, "run_times": {"this_property": ["Our DFT code, r²SCAN+rVV10 single point with Bader charges (6 atoms, 576 k-points): 7 s on 16 vCPUs (AMD EPYC)."]}}